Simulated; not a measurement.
{"formula": "Mg4B6O13", "space_group": "I-43m", "property": "second-order optical susceptibility", "method": {"name": "r²SCAN perturbation theory to third order, for the electrons at low frequency with the ions held", "program": "The DFT code, with our own scripts for the figures over directions", "known_error": "In our tests on 17 crystals with gaps over 1.5 eV in r²SCAN, a main entry was typically 15% from the one measured with infrared light and at worst 3 times it, in NaNO₂, and small entries were far rougher."}, "notes": ["The response has local fields but no excitons, and keeps r²SCAN's own gap, which is about 5.6 eV on its k-mesh, though a mesh can miss the band edges.", "d is half of χ⁽²⁾, in Voigt's notation with x, y and z along a, b and c. Symmetry, and Kleinman's at low frequency, gives the entries that aren't listed, and all change sign in the inverted crystal.", "A powder's d is Kurtz and Perry's root mean square over orientations, which ignores phase matching. The largest d is a size, without its sign.", "Miller's ratio is the powder's d over the cube of the mean linear susceptibility.", "A direction in square brackets is a lattice vector's.", "The remaining notes are on the crystal's structure and ground state.", "The gap in r²SCAN is typically 20 to 30% too narrow, by our tests."], "values": {"powder_d_pm_per_V": 0.87, "largest_d_with_pump_and_harmonic_polarised_alike_pm_per_V": 1.19, "light_polarised_for_that_d": "along [111]", "d_pm_per_V": {"d14": 1.03}, "refractive_index": 1.648, "miller_ratio_pm_per_V": 0.173}, "structure": {"cell": {"a": 7.48}, "sites": [["Mg", "8c", 0.1552, 0.1552, 0.1552], ["B", "12d", 0.25, 0.5, 0], ["O", "2a", 0, 0, 0], ["O", "24g", 0.1408, 0.1408, 0.4164]], "relaxed_in": "r²SCAN", "starting_structure": "a guess, made by putting other elements into another crystal's structure, and relaxing or resizing it with learned potentials"}, "ground_state": {"method": "r²SCAN", "program": "dft", "energy_above_hull_meV_per_atom": 19, "magnetic_order": "none"}, "run_times": {"this_property": ["r²SCAN DFPT Raman tensors and χ⁽²⁾ with their ground state (23 atoms, 3×3×3 k-mesh, further k-points of its own for the field's response): 25 s on 16 vCPUs (Intel Xeon)."]}}